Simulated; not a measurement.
{"formula": "C7H6FNO", "space_group": "P2_1/c", "property": "Bader charges", "method": {"name": "r²SCAN+rVV10, with Bader's analysis of the density", "program": "our DFT code", "known_error": "In our tests on over 100 crystals, our DFT code's and VASP's mean charges of an element differed by 0.01 e in the median, and by about 0.3 e at most, in perchlorates, where our DFT code's match a calculation with all the electrons."}, "notes": ["Sites are numbered by element in the order of the structure's list, and are given only where an element's atoms differ by 0.05 e or more.", "A Bader charge is not an oxidation state: in a salt it's usually smaller, and in an alloy it also counts how the atoms share the space.", "Our own script averages the atoms' charges, and gives any maximum of the density on a bond between two like atoms of a non-metal or metalloid to those atoms.", "The remaining notes are on the crystal's structure and ground state.", "In a crystal of molecules, the gap in r²SCAN+rVV10 was typically 35 to 45% narrower than by G₀W₀ in our tests."], "values": {"mean_charges_e": {"C": 0.28, "H": 0.22, "O": -1.27, "N": -1.36, "F": -0.69}, "charges_of_unlike_sites_e": {"C1": 0.01, "C2": 0.47, "C3": -0.02, "C4": 0.02, "C5": -0.03, "C6": -0.02, "C7": 1.53, "H1": 0.09, "H2": 0.08, "H3": 0.09, "H4": 0.08, "H5": 0.5, "H6": 0.5}, "mean_basin_volumes_Å3": {"C": 9.9, "H": 5.1, "O": 17.5, "N": 17.4, "F": 16.7}}, "structure": {"cell": {"a": 8.508, "b": 7.655, "c": 9.477, "beta": 91.87}, "sites": [["C", "4e", 0.0941, 0.0742, 0.3443], ["C", "4e", 0.1264, 0.2086, 0.4385], ["C", "4e", 0.1754, 0.5813, 0.8626], ["C", "4e", 0.2343, 0.1931, 0.5502], ["C", "4e", 0.2836, 0.6032, 0.975], ["C", "4e", 0.3116, 0.0349, 0.569], ["C", "4e", 0.3712, 0.7291, 0.4857], ["H", "4e", 0.0078, 0.0905, 0.2589], ["H", "4e", 0.1546, 0.6879, 0.7894], ["H", "4e", 0.258, 0.1967, 0.1194], ["H", "4e", 0.3969, 0.0207, 0.6554], ["H", "4e", 0.4079, 0.7477, 0.7017], ["H", "4e", 0.4945, 0.5677, 0.6168], ["O", "4e", 0.3904, 0.6399, 0.3769], ["N", "4e", 0.4289, 0.6798, 0.6116], ["F", "4e", 0.0491, 0.1391, 0.921]], "relaxed_in": "r²SCAN+rVV10", "starting_structure": "a measured one from the Crystallography Open Database"}, "ground_state": {"method": "r²SCAN+rVV10", "program": "our DFT code", "energy_above_hull_meV_per_atom": 235, "magnetic_order": "none"}, "notes_on_the_results": {"notes": ["The remaining notes are on the crystal's structure and ground state.", "Its volume ends 5% smaller than in the measured structure from which it began. The calculation leaves out thermal and zero-point expansion."]}, "run_times": {"this_property": ["Our DFT code, r²SCAN+rVV10 single point with Bader charges (64 atoms, 72 k-points): 47 s on 16 vCPUs (AMD EPYC)."]}}